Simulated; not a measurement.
{"formula": "Ti3CuAl3Ge2", "space_group": "P-62m", "property": "relaxed structure and formation energy", "method": {"name": "r²SCAN", "program": "dft", "known_error": "On alloys and other crystals with few anions or none in our tests, it missed measured formation enthalpies by 0.05 eV per atom and volumes by 1.5% on average. Its competing phases and elements may have used any of our builds. Put on one zero, their energies agreed within 0.13 meV per atom in nine of ten, but about one magnetic run in fifty ended in another state."}, "notes": ["A learned potential took the relaxation's first steps, and DFT finished it. No distortion of lower symmetry was looked for, except any that an order of spins or orbitals brings, so the crystal may be unstable against one.", "The hull is built from a list of measured and predicted phases of these elements, in the same method. Most of those were relaxed by a learned potential and then loosely by DFT, which in a few left the potential's cell as it was.", "In our tests the cohesive energies of 22 transition metals missed by 0.4 eV per atom on average, and a compound carries its elements' errors in proportion.", "The states at the Fermi level are averaged over about 0.1 eV.", "The formation energy is relative to ω-Ti (lower in r²SCAN than its usual form), fcc Cu, fcc Al and diamond Ge.", "Our list of phases has no other structure of this formula, so none was compared."], "values": {"formation_energy_eV_per_atom": -0.466, "energy_above_hull_meV_per_atom": 62, "cohesive_energy_eV_per_atom": 4.52, "band_gap_eV": 0.0, "states_at_fermi_level_per_eV_per_atom": 0.34, "unenhanced_sommerfeld_coefficient_mJ_per_K2_per_mol_of_atoms": 0.8, "density_g_per_cm3": 5.27, "volume_Å3_per_atom": 15.18, "magnetic_order": "none", "dimensions_of_bonding": 3, "is_polar": false, "nearest_neighbours_Å": {"Cu–Al": 2.44, "Al–Ge": 2.53, "Ti–Cu": 2.59}, "neighbours": {"Ti": "1 Cu at 2.59 Å, 4 Ge at 2.72 Å and 6 Al (4 at 2.90 and 2 at 2.99 Å)", "Cu": "6 Al at 2.44 Å and 3 Ti at 2.59 Å", "Al": "2 Cu at 2.44 Å, 2 Ge at 2.53 Å, 2 Al at 2.84 Å and 6 Ti (4 at 2.90 and 2 at 2.99 Å)", "Ge": "3 Al at 2.53 Å and 6 Ti at 2.72 Å"}, "shortest_distances_of_other_pairs_Å": {"Ti–Ti": 3.53, "Cu–Cu": 3.61, "Ge–Ge": 3.61}, "lowest_mixture_of_other_formulas": [{"formula": "Ti5Ge4", "space_group": "Pnma", "share_of_atoms": 0.5, "formation_energy_eV_per_atom": -0.737, "structure_is_from": "the Materials Project"}, {"formula": "TiAl3", "space_group": "I4/mmm", "share_of_atoms": 0.222, "formation_energy_eV_per_atom": -0.44}, {"formula": "CuAl2", "space_group": "Fm-3m", "share_of_atoms": 0.167, "formation_energy_eV_per_atom": -0.211, "structure_is_from": "the Materials Project"}, {"formula": "CuAl", "space_group": "C2/m", "share_of_atoms": 0.111, "formation_energy_eV_per_atom": -0.238, "structure_is_from": "the Materials Project"}], "energy_above_that_mixture_meV_per_atom": 62}, "structure": {"cell": {"a": 6.608, "c": 3.613}, "sites": [["Ti", "3f", 0.3922, 0, 0], ["Cu", "1a", 0, 0, 0], ["Al", "3g", 0.7522, 0, 0.5], ["Ge", "2d", "1/3", "2/3", 0.5]], "relaxed_in": "r²SCAN", "before_relaxation": {"source": "a calculated one from the Alexandria database", "space_group": "P-62m", "cell": {"a": 6.668, "c": 3.618}, "sites": [["Ti", "3f", 0.3928, 0, 0], ["Cu", "1a", 0, 0, 0], ["Al", "3g", 0.751, 0, 0.5], ["Ge", "2d", "1/3", "2/3", 0.5]]}}, "notes_on_the_results": {"notes": ["No lower state came from starting with parallel or opposed spins. The first, coarse run had moments, which died in the relaxation."]}, "run_times": {"relaxation_and_ground_state": ["The learned potential PET-MAD, first guess at the structure, which DFT may not use (9 atoms): 11 s on 4 vCPUs (AMD EPYC).", "r²SCAN single point, 9 runs: from 10 s (9 atoms, 270 k-points, light settings) to 32 s (18 atoms, 135 k-points, spin-polarised, light settings) on 4 vCPUs (AMD EPYC), summing to 2.5 min.", "r²SCAN single point, 3 runs (18 atoms, 180 k-points, spin-polarised, light settings): 20 to 23 s each on 16 vCPUs (AMD EPYC), summing to 64 s.", "r²SCAN relaxation, 2 runs (9 atoms, 360 k-points, spin-polarised, 6 steps): 18 to 20 s each on 16 vCPUs (AMD EPYC).", "r²SCAN single point with band energies (9 atoms, 396 k-points, bands at 148 k-points): 25 s on 4 vCPUs (Intel Xeon).", "Together these used 39 vCPU-minutes."]}}